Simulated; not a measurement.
{"formula": "AgFeF5", "space_group": "C2/c", "property": "effective masses", "method": {"name": "r²SCAN+U without spin–orbit coupling or phonons, as the bare bands' conductivity masses, averaged over each edge's carriers at 300 K", "program": "The DFT code and BoltzTraP2 26.3.1"}, "notes": ["A carrier's mass is the harmonic mean over directions.", "The distance to the next band is the least at one k-point, among the states within 0.1 eV of the edge.", "A density-of-states mass is that of one band with both spins which would hold as many carriers.", "The moments are held in their order, which a real crystal may have lost at 300 K. Another order, even of nearly the same energy, can halve or double a heavy mass.", "These masses can depend strongly on the U, and with the same U two codes differed by a quarter in one of our tests. Real carriers in such a crystal may hop as small polarons, which are left out.", "Coordinates of k are in the reciprocal axes of the conventional cell.", "The remaining notes are on the crystal's structure and ground state.", "r²SCAN+U can choose the wrong magnetic order, or give one to a crystal that really has none."], "caution": "Some of these results are doubtful; see the notes after them.", "values": {"electron_mass_mₑ": 3.0, "electron_masses_by_direction_mₑ": {"along b": 2.0, "at 5° from [101]": 3.5, "at 5° from [10−1]": 5.0}, "electron_density_of_states_mass_mₑ": 3.3, "effective_density_of_conduction_states_at_300_K_per_cm3": 1.5e+20, "conduction_bottom_at": "near k = (0.05, 1, −0.4)", "distance_to_the_next_conduction_band_of_its_spin_eV": 0.0, "distance_to_the_conduction_bottom_of_the_other_spin_eV": 1.9, "hole_mass_mₑ": 2.8, "hole_masses_by_direction_mₑ": {"at 3° from [101]": 1.8, "along b": 2.4, "at 13° from [10−1]": 10}, "hole_density_of_states_mass_mₑ": 2.0, "effective_density_of_valence_states_at_300_K_per_cm3": 6.8e+19, "valence_top_at": "Γ", "distance_to_the_next_valence_band_of_its_spin_eV": 0.31, "distance_to_the_valence_top_of_the_other_spin_eV": 0.19}, "structure": {"cell": {"a": 6.214, "b": 8.904, "c": 7.396, "beta": 100.06}, "sites": [["Ag", "4e", 0, 0.3774, 0.25], ["Fe", "4a", 0, 0, 0], ["F", "4e", 0, 0.9284, 0.25], ["F", "8f", 0.0548, 0.2003, 0.436], ["F", "8f", 0.1877, 0.4685, 0.9343]], "relaxed_in": "r²SCAN+U (U = 2.5 eV on Fe)", "starting_structure": "a calculated one from the Alexandria database"}, "ground_state": {"method": "r²SCAN+U", "program": "dft", "energy_above_hull_meV_per_atom": 73, "magnetic_order": "ferrimagnetic"}, "notes_on_the_results": {"notes": ["HSE06 puts the valence top at zone-boundary point k = (0.5, 0.5, 0), so the holes' masses may differ from these.", "The gap of these bands, 1.07 eV, is well under HSE06's, 2.79, but HSE06 can overstate the gaps of such compounds, so either may be the nearer.", "The remaining notes are on the crystal's structure and ground state.", "Another structure of this formula, one built by analogy with a form of AgCoF₅, in space group C2/c too but with its atoms arranged differently, lies 54 meV per atom below the crystal.", "The crystal has moments on Ag, which has no U, and in our tests on such compounds the gap in r²SCAN+U was typically a third of HSE06's."], "on_the_method": {"known_error": "We have no test on magnets or on bands as narrow as its electrons', whose masses depend strongly on the functional and the U, and whose real carriers often hop as small polarons."}}, "run_times": {"this_property": ["r²SCAN+U single point with band energies, 7 runs (14 atoms, 216 k-points, spin-polarised): from 12 s (bands at 1 k-point) to 32 s (bands at 320 k-points) on 16 vCPUs (AMD EPYC), summing to 2.6 min.", "BoltzTraP2, band interpolation and Boltzmann transport (14 atoms, 6 bands, 605 irreducible k-points): 31 s on 4 vCPUs (AMD EPYC).", "Together these used 44 vCPU-minutes."]}}